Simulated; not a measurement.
{"formula": "CsPaTeO6", "space_group": "Imma", "property": "Bader charges", "method": {"name": "r²SCAN, with Bader's analysis of the density", "program": "our DFT code", "known_error": "In our tests on over 100 crystals, our DFT code's and VASP's mean charges of an element differed by 0.01 e in the median, and by about 0.3 e at most, in perchlorates, where our DFT code's match a calculation with all the electrons."}, "notes": ["A Bader charge is not an oxidation state: in a salt it's usually smaller, and in an alloy it also counts how the atoms share the space.", "Our own script averages the atoms' charges, and gives any maximum of the density on a bond between two like atoms of a non-metal or metalloid to those atoms.", "The values leave out spin–orbit coupling.", "The remaining notes are on the crystal's structure and ground state.", "Few compounds of Pa have been made, so a missing competing phase is likelier than usual.", "Where empty 5f levels set the gap, that in r²SCAN can be far narrower than a hybrid functional's, and we haven't tested it against measurement.", "With spin–orbit coupling a gap in r²SCAN is usually too narrow, so it needn't be nearer the real one than the gap without."], "structure": {"cell": {"a": 7.39, "b": 7.933, "c": 10.935}, "sites": [["Cs", "4e", 0, 0.25, 0.6149], ["Pa", "4a", 0, 0, 0], ["Te", "4c", 0.25, 0.25, 0.25], ["O", "4e", 0, 0.25, 0.3083], ["O", "4e", 0, 0.25, 0.9269], ["O", "16j", 0.2044, 0.0789, 0.1312]], "relaxed_in": "r²SCAN", "starting_structure": "a calculated one from the Alexandria database"}, "values": {"mean_charges_e": {"Cs": 0.92, "Pa": 3.03, "Te": 3.5, "O": -1.24}, "mean_basin_volumes_Å3": {"Cs": 39.8, "Pa": 15.7, "Te": 8.4, "O": 16.0}}, "ground_state": {"method": "r²SCAN", "program": "our DFT code", "energy_above_hull_meV_per_atom": 0, "magnetic_order": "none"}, "run_times": {"this_property": ["Our DFT code, r²SCAN single point with Bader charges (18 atoms, 5×5×5 k-mesh): 39 s on 4 vCPUs (Intel Xeon)."]}}